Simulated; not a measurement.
{"title": "Selective deposition: binding and first reactions of HfCp₂Me₂ [bis(cyclopentadienyl)dimethylhafnium] on amorphous SiO₂ with 4.1 OH per nm²", "notation": "A star marks what is bound to the surface. Cp is cyclopentadienyl and Me is methyl.", "series": [{"series": "Selective deposition: HfCp₂Me₂ [bis(cyclopentadienyl)dimethylhafnium] on each surface", "what_changes": "the surface"}, {"series": "Selective deposition: each precursor on amorphous SiO₂ with 4.1 OH per nm²", "what_changes": "the precursor"}], "method": {"slab": "The slab was cut from a glass that the learned potential PET-MAD-S 1.6 quenched from the melt, and that r²SCAN+rVV10 relaxed to zero stress. Its lower part is held, and the cut bonds there are capped with H or OH. That potential chose which silanols to condense, and annealed the top, and r²SCAN+rVV10 then chose among several forms. For this record DFT relaxed all but the 34 held atoms of the slab's 101 (Si₂₉H₁₂O₆₀), in a periodic cell of 12.05 by 12.04 Å at 91° (1.45 nm²) that is 32.5 Å high.", "dft": "Plane-wave PAW DFT, with a cutoff of 540 eV (around which the plane waves fade out), the Γ point alone, Gaussian smearing of 0.01 eV and a dipole correction. Each gas is one molecule in a box, at the same cutoff. Structures were converged on r²SCAN+rVV10's own forces, to 0.03 eV/Å unless a doubt says otherwise, by our optimiser, in which a learned potential only chooses the next point. Each energy is then a single point with a search for lower electronic states, magnetic ones included. The values in HSE06-D3(BJ), optB88-vdW, rev-vdW-DF2 and ωB97M-V are such single points on r²SCAN+rVV10's structures, and not those methods' own minima or saddles.", "search_for_poses": "Poses of the whole molecule were proposed by the learned potential PET-MAD-S 1.6.0 and another learned potential, from 240 starts and by brief heating. DFT relaxed 7 of the lowest. The bound state is the lowest that stayed whole, of those and of the reactions' own starts, and a lower one may exist.", "search_for_reactions": "The sorts of reaction were chosen by rule, from the molecule's groups and the face's sites. Each was searched with the potential PET-MAD (PET-MAD-S 1.6, learned from r²SCAN without spin), with D3(BJ) added, from many docked starts at a few sites of each kind and from the lowest poses, by climbing from half-made bonds and by driving them. A second search with a learned potential proposed further paths. DFT followed the likeliest paths of the likeliest sorts, going by their tops and by how firmly their products are held. A product is its own path's, and a lower one may lie at another site. A saddle has a negative curvature in DFT, and was followed down on both sides. No barrier was searched for between the gas, the bound state and a path's own start. A lower path, or another reaction altogether, may exist.", "warnings": "The optimiser's points go through the program's interface for dynamics, which can warn of a trajectory's energy whenever the search jumps to an unrelated structure. A real change of electronic state at a given structure shows against its single point, and is then listed as a doubt.", "states": "All of these are r²SCAN+rVV10's, unless a key names another method. An atom's number is its place in the cell, and a bonded neighbour is any atom within about 1.3 times the sum of the covalent radii, which at a saddle can be a mere contact. Energies count from the surface before the step, with any arriving gas far away. An imaginary wavenumber is from DFT's curvature along a direction that the optimiser's model gave, so its size is a lower limit. A slab's gap and edges are those of the whole thin slab at its k-points, surface states and underside included, so they aren't the material's own. Where a molecule has no bound empty level, its LUMO is a state of its box. The dipole is the whole cell's, and is positive where its positive end is on top. Lists of vibrations hold the other atoms still, and so can give a smaller imaginary one. Positions are those of the molecule and the atoms that hold it, with the vacuum along +z."}, "known_errors": ["This method's transition states missed our check against measurements: r²SCAN+rVV10 put 18 of 19, mostly of small molecules on silicon and metals, lower against the gas than experiments do, and was off by 0.38 eV on average (76% of their mean size, or 3.7 decades in a rate at 250 °C), and rev-vdW-DF2 by 0.30 eV (59%). A second check judged r²SCAN+rVV10's mean errors by pass marks that we fixed beforehand. Its measurements are mostly of small molecules, and its desorptions mostly of weakly bound ones, near 200 K. The 55 free-energy barriers to desorption from metals were 22% off, mostly too high, which passes, but is no better than guessing one value for all (rev-vdW-DF2 was 30% off, mostly too low, and misses). Without Au and Ag r²SCAN+rVV10's error is 32%, which would miss. The 31 on bare oxides and graphite were 18% off, which passes (rev-vdW-DF2 was 29% off, and misses). The 20 prefactors of desorption were 1.5 decades off, mostly too high, which only just passes, but is no better than guessing one value for all. The 16 free-energy barriers to a first reaction on metals were 26% off, mostly too low, which misses (rev-vdW-DF2 was 26% off, mostly too low, and misses). The 14 free-energy barriers to a layer's decomposition on metals were 51% off, mostly too high, which misses, and is no better than guessing one value for all (rev-vdW-DF2 was 50% off, and misses). The worst was four times too high, in a perfect layer that left its fragments no free site, and 3 more layers gave no value. The 10 chances that a precursor reacts at a collision were 4.2 decades off, too high in 8, which misses, and is no better than guessing one value for all (rev-vdW-DF2 was 4.0 decades off, too high in 8, and misses). About half of those references are our estimates from the dose that saturates a face, whereas the calculation is for its best site. The 12 chances that H₂ or CH₄ reacts at a collision with a metal were 1.6 decades off, too high in 12, which passes (rev-vdW-DF2 was 1.0 decades off, too high in 10, and passes). The 43 full layers' densities were 27% off, which misses. On metals the outcome was right for 42 of 43 molecules that react on heating, and 18 of 27 that leave whole, which misses. Another 5 of its slowest cases hadn't ended. No rate was checked for a precursor of Mo, Ru or Hf, on a native oxide, or for any precursor on a layer.", "In r²SCAN+rVV10, 39 bound states moved by 0.02 eV on average (1% of the binding), and by 0.2 eV at most. The tops of 34 fastest reactions moved by 0.11 eV (11% of the barrier): four were lower by 0.1 to 0.5 eV, and three were higher, the worst by 0.8 and 1.2 eV. Once a slower reaction's top fell by 0.5 eV, which made it the fastest. Both searches share their potentials and their rules for sites, so they can miss the same path.", "Outside the rates, energies are electronic ones, extrapolated to no smearing, with no zero-point, thermal or entropy terms and no spin–orbit coupling. They hold for this slab and coverage, and the slab's size wasn't varied for this case.", "The face is one ideal slab, without steps, defects or impurities other than any that its description names, and it carries one such molecule in each cell.", "These are calculated steps on ideal slabs, and no forecast of whether or where a film grows, even where the methods agree. A rule that we built on such steps called 22 of 50 published cases of selective deposition rightly (44%), where always saying “no selectivity” gets 25.", "The SiO₂ slab isn't in its lowest form. The values here count from the slab as it was prepared, unless they say otherwise."], "doubts": ["This is one patch of 1.5 nm² of one glass, whose sites differ from each other and from other patches'. It has strained small rings, and hollows about 5 Å deep."], "binding": {"value": {"quantity": "adsorption energy, which is negative where it binds. With its sign turned it's the barrier to desorption, if none lies in the way of adsorption", "eV": {"r²SCAN+rVV10": -1.2, "HSE06-D3(BJ)": -1.35, "optB88-vdW": -1.44, "rev-vdW-DF2": -1.09, "ωB97M-V": -1.3}, "agreement": "The slab's 5 methods with dispersion agree on the sign, and span 0.35 eV, or 29% of r²SCAN+rVV10's value."}, "relaxed_poses_above_the_lowest_in_r²SCAN+rVV10_eV": "0.00, 0.15, 0.19, 0.20, 0.39, 0.96, 1.00. These are the relaxations' own energies, before any search for a lower magnetic state.", "held_by": "no bond or hydrogen bond, going by distances", "shortest_distances_Å": {"its C to the face's H": 2.1}, "states": {"the surface alone": {"bonded_neighbours_Å": {"H93": "O92 0.96", "H99": "O98 0.98"}, "bader_charges_e": {"H93": 0.61, "H99": 0.66}, "gap_eV": {"r²SCAN+rVV10": 6.22, "HSE06-D3(BJ)": 7.34}, "band_edges_from_the_vacuum_eV": {"r²SCAN+rVV10": {"highest_filled": -8.15, "lowest_empty": -1.93}, "HSE06-D3(BJ)": {"highest_filled": -9.09, "lowest_empty": -1.75}}, "dipole_e_Å": -0.49}, "the free molecule": {"bonded_neighbours_Å": {"Hf102": "12 C at 2.24 to 2.53", "C106": "H111 1.08, C107 1.41, C105 1.41, Hf102 2.53", "C127": "H129 1.10, H130 1.10, H128 1.10, Hf102 2.24"}, "bader_charges_e": {"Hf102": 2.17, "C106": -0.13, "C127": -0.46}, "homo_lumo_gap_eV": {"r²SCAN+rVV10": 4.42, "HSE06-D3(BJ)": 5.3}}, "the bound molecule": {"bonded_neighbours_Å": {"H93": "O92 0.97", "H99": "O98 0.97", "Hf102": "12 C at 2.24 to 2.54", "C106": "H111 1.08, C107 1.42, C105 1.42, Hf102 2.49", "C127": "H130 1.10, H128 1.10, H129 1.10, Hf102 2.27"}, "bader_charges_e": {"H93": 0.63, "H99": 0.64, "Hf102": 2.18, "C106": -0.2, "C127": -0.5, "sum over the atoms from the gas": 0.06}, "gap_eV": {"r²SCAN+rVV10": 4.32, "HSE06-D3(BJ)": 5.15}, "dipole_e_Å": -0.29}}, "vibrations": {"method": "r²SCAN+rVV10, harmonic, with imaginary wavenumbers written as negative", "moving_atoms": "C12H16Hf", "zero_point_energy_less_the_reactants_eV": 0.05, "wavenumbers_per_cm": [3266, 3241, 3239, 3233, 3232, 3227, 3226, 3214, 3213, 3210, 3085, 3058, 3051, 3028, 2983, 2967, 1470, 1469, 1467, 1464, 1459, 1451, 1438, 1426, 1393, 1392, 1390, 1384, 1288, 1275, 1173, 1164, 1150, 1147, 1090, 1085, 1080, 1074, 1040, 1033, 1028, 1026, 939, 938, 927, 919, 864, 863, 861, 860, 846, 843, 841, 835, 826, 818, 653, 644, 632, 629, 626, 619, 496, 468, 444, 395, 353, 310, 302, 294, 293, 266, 261, 253, 210, 202, 199, 163, 137, 95, 66, 61, 50, 38, 33, 29, 27]}, "positions_Å": "O92 -0.72 0.75 15.76; H93 -0.20 1.53 15.97; O98 7.37 2.81 16.14; H99 6.55 2.83 16.66; Hf102 3.49 3.87 17.00; C103 2.75 1.46 16.71; C104 1.95 2.01 17.74; C105 1.13 3.02 17.18; C106 1.45 3.11 15.80; C107 2.45 2.14 15.51; H108 3.48 0.67 16.83; H109 1.96 1.71 18.78; H110 0.42 3.64 17.69; H111 1.01 3.80 15.10; H112 2.90 1.96 14.56; C113 2.31 6.00 17.44; C114 2.66 5.46 18.70; C115 4.07 5.51 18.83; C116 4.59 6.07 17.64; C117 3.50 6.38 16.79; H118 1.31 6.10 17.06; H119 1.97 5.08 19.45; H120 4.64 5.17 19.67; H121 5.63 6.22 17.40; H122 3.58 6.80 15.80; C123 4.55 4.18 15.05; H124 4.87 3.25 14.57; H125 5.42 4.84 15.12; H126 3.86 4.66 14.35; C127 5.09 2.77 18.17; H128 5.39 1.79 17.80; H129 4.59 2.55 19.13; H130 5.99 3.34 18.46"}, "reactions": [{"sort": "exchange of its Me with the face's O–H", "equation": "O–H* + HfCp₂Me₂ → O–Hf(C₅H₅)₂Me* + CH₄", "reacting_bonds": {"where_the_path's_search_began": "at an OH bonded to one Si, with that group's own hydrogen, from a start that also touches an OH bonded to one Si", "bonds_to_form": ["H99–C127", "Hf102–O98"], "bonds_to_break": ["O98–H99", "Hf102–C127"], "pairs_that_the_search_drew_together": ["Hf102–O96"]}, "outcome": "Two saddles were found on the path.", "doubts": ["Some of these results are doubtful; see the notes after them."], "values": [{"quantity": "barrier, from the bound molecule to the highest saddle", "eV": {"r²SCAN+rVV10": 0.46, "HSE06-D3(BJ)": 0.51, "optB88-vdW": 0.38, "rev-vdW-DF2": 0.36, "ωB97M-V": 0.64}, "agreement": "The slab's 5 methods with dispersion span 0.28 eV, or 61% of r²SCAN+rVV10's value."}, {"quantity": "energy of the highest saddle, from the reactants apart", "eV": {"r²SCAN+rVV10": -0.74, "HSE06-D3(BJ)": -0.84, "optB88-vdW": -1.05, "rev-vdW-DF2": -0.72, "ωB97M-V": -0.66}, "agreement": "The slab's 5 methods with dispersion agree on the sign, and span 0.39 eV, or 53% of r²SCAN+rVV10's value."}, {"quantity": "reaction energy with all the products on the surface, from the reactants apart", "eV": {"r²SCAN+rVV10": -2.67, "HSE06-D3(BJ)": -2.76, "optB88-vdW": -2.96, "rev-vdW-DF2": -2.57, "ωB97M-V": -2.77}, "agreement": "The slab's 5 methods with dispersion agree on the sign, and span 0.39 eV, or 15% of r²SCAN+rVV10's value."}, {"quantity": "reaction energy with the by-product in the gas, from the reactants apart", "eV": {"r²SCAN+rVV10": -2.51, "HSE06-D3(BJ)": -2.58, "optB88-vdW": -2.74, "rev-vdW-DF2": -2.42, "ωB97M-V": -2.59}, "agreement": "The slab's 5 methods with dispersion agree on the sign, and span 0.32 eV, or 13% of r²SCAN+rVV10's value."}, {"quantity": "desorption energy of the by-product, which includes the surface's relaxation afterwards, with no barrier searched for", "eV": {"r²SCAN+rVV10": 0.16, "HSE06-D3(BJ)": 0.18, "optB88-vdW": 0.22, "rev-vdW-DF2": 0.15, "ωB97M-V": 0.18}, "agreement": "The slab's 5 methods with dispersion agree on the sign, and span 0.07 eV, or 44% of r²SCAN+rVV10's value."}], "states": [{"state": "the path's start", "is": "a minimum", "energy_eV": -1.2, "lengths_Å": {"H99–C127": 2.1, "Hf102–O98": 4.11, "O98–H99": 0.97, "Hf102–C127": 2.27, "Hf102–O96": 5.38}, "bonded_neighbours_Å": {"O96": "H97 0.98, Si72 1.61", "O98": "H99 0.97, Si74 1.62", "H99": "O98 0.97", "Hf102": "12 C at 2.24 to 2.54", "C127": "H130 1.10, H128 1.10, H129 1.10, Hf102 2.27"}, "bader_charges_e": {"O96": -1.51, "O98": -1.46, "H99": 0.64, "Hf102": 2.18, "C127": -0.5, "sum over the atoms from the gas": 0.06}, "gap_eV": {"r²SCAN+rVV10": 4.32, "HSE06-D3(BJ)": 5.15}, "dipole_e_Å": -0.29}, {"state": "saddle 1", "is": "a saddle", "energy_eV": -0.74, "lengths_Å": {"H99–C127": 1.32, "Hf102–O98": 3.58, "O98–H99": 1.31, "Hf102–C127": 2.43, "Hf102–O96": 4.98}, "angles_deg": {"O98–H99–C127": 153, "Hf102–C127–H99": 78, "H99–O98–Hf102": 29, "C127–Hf102–O98": 46}, "imaginary_wavenumber_per_cm": 1024, "bonded_neighbours_Å": {"O96": "H97 1.02, Si72 1.60", "O98": "Si74 1.58", "H99": "C127 1.32", "Hf102": "H129 2.20, 12 C at 2.23 to 2.52", "C127": "H130 1.09, H128 1.09, H129 1.11, H99 1.32, Hf102 2.43"}, "bader_charges_e": {"O96": -1.54, "O98": -1.51, "H99": 0.44, "Hf102": 2.17, "C127": -0.44}, "gap_eV": {"r²SCAN+rVV10": 4.16, "HSE06-D3(BJ)": 5.08}, "dipole_e_Å": 0.16, "other_bonds_since_the_reactants": "Hf102–H129 formed"}, {"state": "intermediate 1", "is": "a minimum", "energy_eV": -0.98, "lengths_Å": {"H99–C127": 1.11, "Hf102–O98": 4.19, "O98–H99": 2.13, "Hf102–C127": 2.58, "Hf102–O96": 5.31}, "other_bonds_since_the_reactants": "H97–O98, H99–Hf102 and Hf102–H129 formed, and O96–H97 parted"}, {"state": "saddle 2", "is": "a saddle", "energy_eV": -0.93, "lengths_Å": {"H99–C127": 1.12, "Hf102–O98": 3.57, "O98–H99": 1.86, "Hf102–C127": 2.68, "Hf102–O96": 4.93}, "angles_deg": {"O98–H99–C127": 150, "Hf102–C127–H99": 61, "H99–O98–Hf102": 37, "C127–Hf102–O98": 53}, "imaginary_wavenumber_per_cm": 34, "bonded_neighbours_Å": {"O96": "H97 1.08, Si72 1.59", "O98": "Si74 1.57", "H99": "C127 1.12", "Hf102": "12 C at 2.22 to 2.68, H129 2.34", "C127": "H128 1.09, H130 1.09, H129 1.10, H99 1.12, Hf102 2.68"}, "bader_charges_e": {"O96": -1.55, "O98": -1.56, "H99": 0.11, "Hf102": 2.16, "C127": -0.14}, "gap_eV": {"r²SCAN+rVV10": 3.9, "HSE06-D3(BJ)": 4.84}, "dipole_e_Å": 0.44, "other_bonds_since_the_reactants": "Hf102–H129 formed"}, {"state": "the path's end", "is": "a minimum", "energy_eV": -2.67, "lengths_Å": {"H99–C127": 1.09, "Hf102–O98": 2.06, "O98–H99": 2.7, "Hf102–C127": 4.48, "Hf102–O96": 3.9}, "bonded_neighbours_Å": {"O96": "H97 0.98, Si72 1.62", "O98": "Si74 1.60, Hf102 2.06", "H99": "C127 1.09", "Hf102": "O98 2.06, 11 C at 2.24 to 2.54", "C127": "H130 1.09, H128 1.09, H99 1.09, H129 1.09"}, "bader_charges_e": {"O96": -1.5, "O98": -1.53, "H99": 0.0, "Hf102": 2.27, "C127": 0.0}, "gap_eV": {"r²SCAN+rVV10": 4.23, "HSE06-D3(BJ)": 5.04}, "dipole_e_Å": -0.14}, {"state": "the surface after the step", "is": "a minimum", "lengths_Å": {"Hf102–O98": 2.06, "Hf102–O96": 3.89}, "bonded_neighbours_Å": {"O96": "H97 0.98, Si72 1.62", "O98": "Si74 1.60, Hf102 2.06", "Hf102": "O98 2.06, 11 C at 2.24 to 2.54"}, "bader_charges_e": {"O96": -1.5, "O98": -1.53, "Hf102": 2.27}, "gap_eV": {"r²SCAN+rVV10": 4.24, "HSE06-D3(BJ)": 5.05}, "band_edges_from_the_vacuum_eV": {"r²SCAN+rVV10": {"highest_filled": -5.94, "lowest_empty": -1.69}, "HSE06-D3(BJ)": {"highest_filled": -6.35, "lowest_empty": -1.3}}, "dipole_e_Å": -0.13}, {"state": "the leaving gas", "is": "a molecule of CH₄", "lengths_Å": {"H99–C127": 1.09}, "bonded_neighbours_Å": {"H99": "C127 1.09", "C127": "H129 1.09, H99 1.09, H128 1.09, H130 1.09"}, "bader_charges_e": {"H99": -0.01, "C127": 0.02}, "homo_lumo_gap_eV": {"r²SCAN+rVV10": 9.74, "HSE06-D3(BJ)": 10.18}}], "vibrations_at_its_top": {"method": "r²SCAN+rVV10, harmonic, with imaginary wavenumbers written as negative", "moving_atoms": "C12H17HfO", "zero_point_energy_less_the_reactants_eV": -0.04, "wavenumbers_per_cm": [3276, 3241, 3237, 3231, 3231, 3225, 3224, 3215, 3209, 3209, 3131, 3107, 3076, 3070, 3003, 2879, 1510, 1492, 1482, 1467, 1466, 1465, 1458, 1434, 1423, 1395, 1394, 1387, 1385, 1313, 1286, 1276, 1200, 1181, 1149, 1147, 1088, 1084, 1081, 1074, 1040, 1032, 1031, 1024, 954, 952, 934, 931, 878, 865, 862, 861, 861, 857, 853, 851, 850, 835, 827, 752, 674, 634, 630, 626, 624, 594, 515, 486, 480, 385, 345, 321, 311, 302, 297, 283, 277, 264, 260, 250, 225, 191, 190, 142, 115, 67, 49, 43, 42, 33, 31, 22, -977]}, "positions_Å": {"saddle 1": "Si72 8.27 6.37 14.73; Si74 7.39 1.94 14.89; O96 8.53 5.06 15.61; H97 7.92 4.26 15.80; O98 7.24 2.96 16.09; H99 6.20 2.96 16.89; Hf102 3.85 3.87 16.83; C103 3.13 1.49 16.56; C104 2.37 2.03 17.64; C105 1.51 3.02 17.12; C106 1.76 3.12 15.73; C107 2.74 2.16 15.39; H108 3.87 0.71 16.63; H109 2.42 1.71 18.67; H110 0.81 3.63 17.67; H111 1.27 3.81 15.05; H112 3.15 1.99 14.41; C113 2.64 5.95 17.32; C114 3.02 5.40 18.58; C115 4.43 5.49 18.67; C116 4.92 6.06 17.48; C117 3.82 6.36 16.65; H118 1.63 6.05 16.95; H119 2.35 5.02 19.33; H120 5.03 5.15 19.51; H121 5.96 6.24 17.22; H122 3.87 6.81 15.67; C123 4.62 4.32 14.79; H124 4.91 3.42 14.24; H125 5.48 4.99 14.81; H126 3.85 4.81 14.18; C127 5.60 2.70 18.04; H128 5.73 1.61 18.03; H129 4.66 2.85 18.61; H130 6.37 3.14 18.67", "the surface after the step": "Si72 8.30 6.39 14.71; Si74 7.30 1.94 14.87; O96 8.47 5.04 15.58; H97 7.77 4.37 15.73; O98 6.83 2.91 16.06; Hf102 5.10 3.62 16.92; C103 4.13 1.32 16.80; C104 3.49 1.97 17.88; C105 2.69 3.01 17.35; C106 2.83 3.00 15.95; C107 3.73 1.96 15.60; H108 4.81 0.48 16.88; H109 3.59 1.71 18.92; H110 2.09 3.71 17.91; H111 2.36 3.68 15.25; H112 4.05 1.71 14.61; C113 4.83 5.62 18.43; C114 4.70 4.47 19.24; C115 5.94 3.79 19.24; C116 6.85 4.55 18.47; C117 6.17 5.67 17.96; H118 4.06 6.33 18.20; H119 3.81 4.16 19.76; H120 6.16 2.87 19.77; H121 7.88 4.29 18.26; H122 6.58 6.42 17.30; C123 4.68 5.12 15.31; H124 4.57 4.61 14.35; H125 5.48 5.86 15.22; H126 3.76 5.70 15.47"}, "notes_on_the_results": {"doubts": ["Another proposed path, which might be lower, came to nothing in DFT. The path has a hump, at which no saddle was found."]}}, {"sort": "exchange of its C₅H₅ with the face's O–H", "equation": "O–H* + HfCp₂Me₂ → O–Hf(C₅H₅)Me₂* + CpH", "reacting_bonds": {"where_the_path's_search_began": "at an OH bonded to one Si, with that group's own hydrogen", "bonds_to_form": ["H93–C113", "Hf102–O92"], "bonds_to_break": ["O92–H93"], "bonds_free_to_break_or_stay": ["Hf102–C113", "Hf102–C114", "Hf102–C115", "Hf102–C116", "Hf102–C117"]}, "outcome": "Two saddles were found on the path.", "doubts": ["Some of these results are doubtful; see the notes after them."], "values": [{"quantity": "barrier, from the bound molecule to the highest saddle", "eV": {"r²SCAN+rVV10": 1.56, "HSE06-D3(BJ)": 1.64, "optB88-vdW": 1.61, "rev-vdW-DF2": 1.54, "ωB97M-V": 1.75}, "agreement": "The slab's 5 methods with dispersion span 0.21 eV, or 13% of r²SCAN+rVV10's value."}, {"quantity": "energy of the highest saddle, from the reactants apart", "eV": {"r²SCAN+rVV10": 0.36, "HSE06-D3(BJ)": 0.29, "optB88-vdW": 0.18, "rev-vdW-DF2": 0.46, "ωB97M-V": 0.45}, "agreement": "The slab's 5 methods with dispersion agree on the sign, and span 0.28 eV, or 78% of r²SCAN+rVV10's value."}, {"quantity": "reaction energy with all the products on the surface, from the reactants apart", "eV": {"r²SCAN+rVV10": -0.91, "HSE06-D3(BJ)": -1.06, "optB88-vdW": -1.27, "rev-vdW-DF2": -0.85, "ωB97M-V": -0.98}, "agreement": "The slab's 5 methods with dispersion agree on the sign, and span 0.42 eV, or 46% of r²SCAN+rVV10's value."}, {"quantity": "reaction energy with the by-product in the gas, from the reactants apart", "eV": {"r²SCAN+rVV10": -0.49, "HSE06-D3(BJ)": -0.63, "optB88-vdW": -0.75, "rev-vdW-DF2": -0.51, "ωB97M-V": -0.51}, "agreement": "The slab's 5 methods with dispersion agree on the sign, and span 0.26 eV, or 53% of r²SCAN+rVV10's value."}, {"quantity": "desorption energy of the by-product, which includes the surface's relaxation afterwards, with no barrier searched for", "eV": {"r²SCAN+rVV10": 0.42, "HSE06-D3(BJ)": 0.43, "optB88-vdW": 0.52, "rev-vdW-DF2": 0.34, "ωB97M-V": 0.48}, "agreement": "The slab's 5 methods with dispersion agree on the sign, and span 0.18 eV, or 43% of r²SCAN+rVV10's value."}], "notes": ["Where two minima follow each other on the path, the saddle between them wasn't located. They can differ in conformation or in bonding."], "states": [{"state": "saddle 1", "is": "a saddle", "energy_eV": 0.36, "lengths_Å": {"H93–C113": 2.47, "Hf102–O92": 2.64, "O92–H93": 0.99, "Hf102–C113": 3.13, "Hf102–C114": 2.51, "Hf102–C115": 2.48, "Hf102–C116": 3.09, "Hf102–C117": 3.46}, "angles_deg": {"O92–H93–C113": 120, "Hf102–C113–H93": 58, "H93–O92–Hf102": 86, "C113–Hf102–O92": 64, "C114–Hf102–O92": 90, "C115–Hf102–O92": 92, "C116–Hf102–O92": 67, "C117–Hf102–O92": 52}, "imaginary_wavenumber_per_cm": 38, "bonded_neighbours_Å": {"O92": "H93 0.99, Si71 1.63, Hf102 2.64", "H93": "O92 0.99", "Hf102": "9 C at 2.22 to 2.52, O92 2.64", "C113": "H118 1.08, C117 1.41, C114 1.41", "C114": "H119 1.08, C113 1.41, C115 1.43, Hf102 2.51", "C115": "H120 1.08, C116 1.41, C114 1.43, Hf102 2.48", "C116": "H121 1.08, C117 1.41, C115 1.41", "C117": "H122 1.08, C113 1.41, C116 1.41"}, "bader_charges_e": {"O92": -1.48, "H93": 0.6, "Hf102": 2.22, "C113": -0.07, "C114": -0.23, "C115": -0.24, "C116": -0.09, "C117": -0.13}, "gap_eV": {"r²SCAN+rVV10": 4.09, "HSE06-D3(BJ)": 4.79}, "dipole_e_Å": -0.23}, {"state": "the path's end", "is": "a minimum", "energy_eV": -0.91, "lengths_Å": {"H93–C113": 1.1, "Hf102–O92": 1.96, "O92–H93": 2.89, "Hf102–C113": 4.41, "Hf102–C114": 3.65, "Hf102–C115": 3.44, "Hf102–C116": 4.07, "Hf102–C117": 4.58}, "bonded_neighbours_Å": {"O92": "Si71 1.60, Hf102 1.96", "H93": "C113 1.10", "Hf102": "O92 1.96, C127 2.21, C123 2.22, C105 2.49, C104 2.50, C106 2.53, C103 2.55, C107 2.56", "C113": "H93 1.10, H118 1.10, C114 1.49, C117 1.50", "C114": "H119 1.08, C115 1.35, C113 1.49", "C115": "H120 1.08, C114 1.35, C116 1.46", "C116": "H121 1.08, C117 1.35, C115 1.46", "C117": "H122 1.08, C116 1.35, C113 1.50"}, "bader_charges_e": {"O92": -1.52, "H93": 0.03, "Hf102": 2.34, "C113": 0.01, "C114": -0.06, "C115": -0.07, "C116": -0.03, "C117": -0.04}, "gap_eV": {"r²SCAN+rVV10": 3.63, "HSE06-D3(BJ)": 4.45}, "dipole_e_Å": -0.35}, {"state": "the surface after the step", "is": "a minimum", "lengths_Å": {"Hf102–O92": 1.95}, "bonded_neighbours_Å": {"O92": "Si71 1.60, Hf102 1.95", "Hf102": "O92 1.95, C127 2.20, C123 2.22, C104 2.47, C105 2.49, C103 2.52, C106 2.52, C107 2.54"}, "bader_charges_e": {"O92": -1.52, "Hf102": 2.34}, "gap_eV": {"r²SCAN+rVV10": 4.63, "HSE06-D3(BJ)": 5.54}, "band_edges_from_the_vacuum_eV": {"r²SCAN+rVV10": {"highest_filled": -6.52, "lowest_empty": -1.9}, "HSE06-D3(BJ)": {"highest_filled": -7.06, "lowest_empty": -1.52}}, "dipole_e_Å": -0.33}], "notes_on_the_results": {"doubts": ["At saddle 1 none of the step's own bonds is clearly forming or breaking: each is either well beyond a bond's length or little changed by the unstable mode, in which H122 moves most. So it's either a very loose saddle or that of another motion on the way, such as a group's turning. Values that rest on it are this path's, and a better path may lie lower."]}}], "rates": {"about": "Rates are by transition-state theory, from each named method's energies on r²SCAN+rVV10's structures, with a value for each temperature. The spread is the range of the methods' logarithms. rev-vdW-DF2 and optB88-vdW are close kin, so their agreement shows little. Gases are ideal, with their translation, rigid rotation, symmetry number and spin. Calculated vibrations are r²SCAN+rVV10's harmonic ones, of the whole molecule and of the surface's light atoms that it engages. A small imaginary one counts as real, and any under 50 cm⁻¹ is raised to that. Estimated vibrations come from a rule of ours, which turns a gas's rigid motions into soft vibrations and is fitted to calculated ones, so their prefactors are only typical ones. On 919 calculated states, most of them outside that fit, it misses the free energy's thermal part by 12% on average (about 13-fold in a rate at 280 °C), and by far more with bulky ligands, so it's shifted to match a like calculated state where there is one. Every site is taken to cover 0.2 nm², to match the calculated one, to ignore its neighbours and to trap each molecule that strikes it while it's empty. Desorption follows from that by detailed balance. “At once” marks a constant over kT/h, about 10¹³ s⁻¹, where this theory fails and no spread is given. A reaction's rate is how fast an unreacted site is converted for good, if that were its only reaction. A product can fall back until its by-product leaves, or until a further step uses it up, which is assumed to take a second. Only the time that a site spends unreacted is counted, so a rate can exceed that step's. The rate includes the wait for a molecule, so it can't exceed the collisions, and methods that all reach that limit may still differ on the barrier. Tunnelling, other conformers and a weakly bound molecule's free gliding are left out, so the spread isn't the whole error. These are single steps on an ideal face, and not rates of growth.", "celsius": [150, 250, 350, 450], "gas_pressure_Pa": 10, "log10_collisions_with_a_site_per_second": [4.1, 4.1, 4.1, 4.0], "the_whole_molecule": {"vibrations": "calculated", "entropy_of_adsorption_J_per_mol_K_at_250_C_and_1_bar": -197, "desorption": {"log10_prefactor_per_second_at_250_C": 18.1, "arrhenius_activation_energy_eV_at_250_C": {"r²SCAN+rVV10": 1.08, "rev-vdW-DF2": 0.96, "optB88-vdW": 1.32, "HSE06-D3(BJ)": 1.23, "ωB97M-V": 1.18}, "log10_rate_constant_per_second": {"r²SCAN+rVV10": [5.3, 7.8, 9.4, 10.6], "rev-vdW-DF2": [6.6, 8.9, 10.3, 11.4], "optB88-vdW": [2.4, 5.5, 7.5, 8.9], "HSE06-D3(BJ)": [3.4, 6.3, 8.2, 9.5], "ωB97M-V": [4.1, 6.8, 8.6, 9.9], "spread": [4.2, 3.4, 2.8, 2.5]}}, "log10_share_of_sites_taken_if_it_did_not_react": {"r²SCAN+rVV10": [-1.2, -3.7, -5.4, -6.6], "rev-vdW-DF2": [-2.5, -4.8, -6.3, -7.4], "optB88-vdW": [0.0, -1.4, -3.4, -4.9], "HSE06-D3(BJ)": [-0.1, -2.2, -4.1, -5.5], "ωB97M-V": [-0.3, -2.7, -4.6, -5.9], "spread": [2.5, 3.4, 2.9, 2.5]}}, "reactions": [{"equation": "O–H* + HfCp₂Me₂ → O–Hf(C₅H₅)₂Me* + CH₄", "vibrations": "calculated", "over_its_transition_state_from_the_bound_molecule": {"log10_prefactor_per_second_at_250_C": 12.4, "arrhenius_activation_energy_eV_at_250_C": {"r²SCAN+rVV10": 0.38, "rev-vdW-DF2": 0.28, "optB88-vdW": 0.3, "HSE06-D3(BJ)": 0.43, "ωB97M-V": 0.56}, "log10_rate_constant_per_second": {"r²SCAN+rVV10": [7.9, 8.8, 9.4, 9.8], "rev-vdW-DF2": [9.1, 9.7, 10.2, 10.5], "optB88-vdW": [8.9, 9.5, 10.0, 10.3], "HSE06-D3(BJ)": [7.3, 8.3, 8.9, 9.4], "ωB97M-V": [5.8, 7.1, 7.9, 8.5], "spread": [3.3, 2.6, 2.3, 2.0]}}, "log10_reverse_rate_constant_per_second": {"r²SCAN+rVV10": [-11.6, -7.5, -4.7, -2.7], "rev-vdW-DF2": [-10.6, -6.6, -4.0, -2.1], "optB88-vdW": [-11.2, -7.1, -4.4, -2.4], "HSE06-D3(BJ)": [-11.4, -7.3, -4.5, -2.5], "ωB97M-V": [-13.6, -9.1, -6.1, -3.9], "spread": [3.0, 2.5, 2.1, 1.8]}, "desorption_of_its_by_product": {"log10_prefactor_per_second_at_250_C": 12.6, "arrhenius_activation_energy_eV_at_250_C": {"r²SCAN+rVV10": 0.05, "rev-vdW-DF2": 0.04, "optB88-vdW": 0.11, "HSE06-D3(BJ)": 0.07, "ωB97M-V": 0.07}, "log10_rate_constant_per_second": {"r²SCAN+rVV10": [11.9, 12.1, 12.1, 12.2], "rev-vdW-DF2": [12.1, 12.2, 12.2, 12.3], "optB88-vdW": [11.3, 11.6, 11.7, 11.8], "HSE06-D3(BJ)": [11.7, 11.9, 12.0, 12.0], "ωB97M-V": [11.7, 11.9, 12.0, 12.0], "spread": [0.8, 0.6, 0.5, 0.5]}}, "log10_chance_that_a_colliding_molecule_reacts_before_it_leaves": {"r²SCAN+rVV10": [0.0, 0.0, -0.3, -0.9], "rev-vdW-DF2": [0.0, -0.1, -0.4, -1.0], "optB88-vdW": [0.0, 0.0, 0.0, 0.0], "HSE06-D3(BJ)": [0.0, 0.0, -0.1, -0.4], "ωB97M-V": [0.0, -0.2, -0.8, -1.4], "spread": [0.0, 0.2, 0.8, 1.4]}, "log10_rate_per_site_per_second_if_it_were_the_only_reaction": {"r²SCAN+rVV10": [4.1, 4.1, 3.7, 3.2], "rev-vdW-DF2": [4.1, 4.0, 3.7, 3.1], "optB88-vdW": [4.1, 4.1, 4.1, 4.0], "HSE06-D3(BJ)": [4.1, 4.1, 4.0, 3.7], "ωB97M-V": [4.1, 3.9, 3.3, 2.7], "spread": [0.0, 0.2, 0.8, 1.3]}}, {"equation": "O–H* + HfCp₂Me₂ → O–Hf(C₅H₅)Me₂* + CpH", "vibrations": "calculated and estimated", "over_its_transition_state_from_the_bound_molecule": {"log10_prefactor_per_second_at_250_C": 12.4, "log10_rate_constant_per_second": {"r²SCAN+rVV10": [-5.8, -2.3, 0.1, 1.8], "rev-vdW-DF2": [-5.6, -2.1, 0.2, 1.9], "optB88-vdW": [-6.4, -2.8, -0.4, 1.4], "HSE06-D3(BJ)": [-6.8, -3.1, -0.6, 1.2], "ωB97M-V": [-8.0, -4.1, -1.5, 0.5], "spread": [2.4, 2.0, 1.7, 1.4]}}, "log10_rate_per_site_per_second_if_it_were_the_only_reaction": {"r²SCAN+rVV10": [-7.0, -6.0, -5.3, -4.8], "rev-vdW-DF2": [-8.1, -6.9, -6.1, -5.5], "optB88-vdW": [-6.5, -4.2, -3.8, -3.5], "HSE06-D3(BJ)": [-6.9, -5.3, -4.7, -4.3], "ωB97M-V": [-8.3, -6.8, -6.0, -5.4], "spread": [1.8, 2.7, 2.3, 2.0]}}]}, "run_times": ["placing of the adsorbate's starts, by geometry alone: 5 s on 4 vCPUs (Intel Xeon).", "relaxations with a learned potential, and not DFT, 2 runs (130 atoms): 2 to 58 s each on one shared H100.", "anneals by molecular dynamics, and relaxations with a learned potential, and not DFT, 4 runs (119 to 130 atoms): 25 to 57 s each on one shared H100.", "search for poses with the learned potential PET-MAD-S 1.6.0 and D3 (130 atoms): 1,496 s on 16 vCPUs (AMD EPYC).", "r²SCAN+rVV10 relaxation, with the learned potential PET-MAD choosing the steps, 18 runs (101 to 130 atoms): 36 to 115 s each on 16 vCPUs (AMD EPYC).", "r²SCAN+rVV10 single point, with a search for lower electronic states, 27 runs (101 to 130 atoms): 47 to 218 s each on 16 vCPUs (AMD EPYC).", "r²SCAN+rVV10 relaxation of a molecule in the DFT code, with the learned potential PET-MAD choosing the steps (29 atoms): 43 s on 16 vCPUs (AMD EPYC).", "r²SCAN+rVV10 single point of a molecule in the DFT code, with a search for lower electronic states (29 atoms): 41 s on 16 vCPUs (AMD EPYC).", "search for the step's paths with the learned potential PET-MAD and D3(BJ), 2 runs (130 atoms): 3,672 to 5,842 s each on 16 vCPUs (AMD EPYC).", "first guesses at the step's saddles with the learned potential PET-MAD and D3(BJ), 2 runs (130 atoms): 656 to 726 s each on 16 vCPUs (AMD EPYC).", "searches for saddles and their ends with a learned potential, and not DFT, 6 runs (130 atoms): 39 to 261 s each on one shared H100.", "turning groups about their bonds, with no energies, 2 runs: 2 s each on 4 vCPUs (AMD EPYC).", "checks of the proposed structures with the learned potential PET-MAD and D3(BJ), 2 runs (130 atoms): 217 to 1,022 s each on 8 vCPUs (Intel Xeon).", "r²SCAN+rVV10 search for saddles and their ends in the DFT code, with the learned potential PET-MAD choosing the steps, 2 runs (130 atoms): 1,489 to 5,855 s each on 16 vCPUs (AMD EPYC).", "r²SCAN+rVV10 relaxation of a molecule in the DFT code, with the learned potential PET-MAD choosing the steps, 3 runs (5 to 11 atoms): 23 to 41 s each on 8 vCPUs (AMD EPYC, Intel Xeon).", "r²SCAN+rVV10 single point of a molecule in the DFT code, with a search for lower electronic states, 3 runs (5 to 11 atoms): 23 to 59 s each on 8 vCPUs (AMD EPYC).", "rev-vdW-DF2 single point of a molecule in the DFT code, with a search for lower electronic states (29 atoms): 24 s on 16 vCPUs (AMD EPYC).", "optB88-vdW single point of a molecule in the DFT code, with a search for lower electronic states (29 atoms): 30 s on 16 vCPUs (AMD EPYC).", "HSE06-D3(BJ) single point of a molecule in the DFT code, with a search for lower electronic states (29 atoms): 14 s on one H200.", "ωB97M-V single point of a molecule in the DFT code, with a search for lower electronic states (29 atoms): 17 s on one H200.", "rev-vdW-DF2 single point of a molecule in the DFT code, with a search for lower electronic states, 3 runs (5 to 11 atoms): 17 to 34 s each on 8 vCPUs (AMD EPYC).", "optB88-vdW single point of a molecule in the DFT code, with a search for lower electronic states, 3 runs (5 to 11 atoms): 18 to 32 s each on 8 vCPUs (AMD EPYC).", "HSE06-D3(BJ) single point of a molecule in the DFT code, with a search for lower electronic states, 3 runs (5 to 11 atoms): 17 to 36 s each on 8 vCPUs (AMD EPYC).", "ωB97M-V single point of a molecule in the DFT code, with a search for lower electronic states, 3 runs (5 to 11 atoms): 45 to 105 s each on 8 vCPUs (AMD EPYC).", "rev-vdW-DF2 single point, with a search for lower electronic states (101 atoms): 30 s on 16 vCPUs (AMD EPYC).", "optB88-vdW single point, with a search for lower electronic states (101 atoms): 29 s on 16 vCPUs (AMD EPYC).", "HSE06-D3(BJ) single point, with a search for lower electronic states (101 atoms): 13 s on one H200.", "ωB97M-V single point, with a search for lower electronic states (101 atoms): 31 s on one H200.", "rev-vdW-DF2 single points on 5 structures in the DFT code, with a search for lower electronic states, 2 runs (130 atoms): 306 to 362 s each on 16 vCPUs (AMD EPYC).", "optB88-vdW single points on 5 structures in the DFT code, with a search for lower electronic states, 2 runs (130 atoms): 333 to 334 s each on 16 vCPUs (AMD EPYC).", "HSE06-D3(BJ) single points on 5 structures in the DFT code, with a search for lower electronic states, 2 runs (130 atoms): 77 to 81 s each on one H200.", "ωB97M-V single points on 5 structures in the DFT code, with a search for lower electronic states (130 atoms): 195 s on one H100.", "r²SCAN+rVV10 search for saddles and their ends in the DFT code, with the learned potential PET-MAD choosing the steps, 3 runs (130 atoms): 204 to 410 s each on one H200.", "rev-vdW-DF2 single points on 4 structures in the DFT code, with a search for lower electronic states (130 atoms): 226 s on 16 vCPUs (AMD EPYC).", "optB88-vdW single points on 4 structures in the DFT code, with a search for lower electronic states (130 atoms): 180 s on 16 vCPUs (AMD EPYC).", "HSE06-D3(BJ) single points on 4 structures in the DFT code, with a search for lower electronic states (130 atoms): 55 s on one H200.", "ωB97M-V single points on 4 structures in the DFT code, with a search for lower electronic states (130 atoms): 116 s on one H200.", "ωB97M-V single points on 5 structures in the DFT code, with a search for lower electronic states (130 atoms): 166 s on one H200.", "r²SCAN+rVV10 force constants by finite differences in the DFT code, 13 runs (29 to 130 atoms): 111 to 1,539 s each on 16 vCPUs (AMD EPYC).", "r²SCAN+rVV10 force constants by finite differences in the DFT code (5 atoms): 96 s on 8 vCPUs (AMD EPYC)."]}